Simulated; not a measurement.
{"series": "on Si(100)-(2×1), with one H on each dimer atom: a precursor of Si binds at Si–H and loses SiH₃ as SiH₄", "what_changes": "the rest of the precursor", "about": "These values are gathered from the members' own records, and the series may have further members that aren't given here. A pair of members is compared in the methods that have both. The methods disagree on it if two put it in opposite orders, each by more than any stated margin, and it's otherwise too close to tell if one is within that margin. Signs are counted likewise. A percentage is null where the mean size is within the margin. Agreement between methods doesn't show that they're right.", "quantities": [{"quantity": "the barrier from the lowest earlier minimum on the surface to the saddle, in eV", "methods_and_checks": ["Plane-wave PAW DFT on slabs in VASP 6.6.1, with no zero-point terms. A learned potential proposed the structures, r²SCAN+rVV10 converged them, and any other method is a single point on those. This sort of step hasn't been checked against measurements. Where 17 of our saddles' energies from the gas were set against experiments, mostly for small molecules on silicon and metals, r²SCAN+rVV10 was off by 0.38 eV on average (70% of their mean size), and too low in 16. On the same structures the error was 0.30 eV (55%) in rev-vdW-DF2, 0.28 eV (51%) in RPBE. These checks, and any counts of repeated searches, are from calculations in our DFT code, another code. On our DFT code's structures for 81 cases, VASP's barriers and energies differed from that code's by a mean 0.016 eV in r²SCAN+rVV10 (1.4% of their mean size), by 0.009 eV or less in HSE06-D3(BJ) and RPBE (under 1%), and by 0.031 eV in rev-vdW-DF2 (3%). In the 38 quickest of 64 cases that were repeated whole, r²SCAN+rVV10's values differed by a median 0.013 eV (1%). But three of those searches ended with another path or site, and had values up to fourfold, or 1.5 eV, apart. RPBE has no dispersion term, so can put a state that dispersion binds, as it does a large adsorbed molecule, far too high. The methods' agreement is therefore also counted without it. A value “on a cluster” is a hybrid's on the slab, corrected to the named method on a cluster that is cut from it, and so isn't independent of that hybrid's."], "members": [{"member": "Si₂H₆", "r²SCAN+rVV10": 2.19, "CCSD(T) on a cluster": 2.64, "HSE06-D3(BJ)": 2.25, "rev-vdW-DF2": 2.12, "RPBE": 2.0, "ωB97M-V on a cluster": 2.6}, {"member": "Si₃H₈", "r²SCAN+rVV10": 2.24, "CCSD(T) on a cluster": 2.61, "HSE06-D3(BJ)": 2.24, "rev-vdW-DF2": 2.14, "RPBE": 2.32, "ωB97M-V on a cluster": 2.55}], "agreement": {"margin": 0.03, "all methods but CCSD(T) on a cluster and RPBE and ωB97M-V on a cluster": {"on_each_member's_sign": {"agree": 2, "disagree": 0}, "on_each_pair's_order": {"agree": 0, "disagree": 0, "too_close_to_tell": 1}}, "all methods": {"on_each_member's_sign": {"agree": 2, "disagree": 0}, "on_each_pair's_order": {"agree": 0, "disagree": 1}}, "HSE06-D3(BJ) against r²SCAN+rVV10": {"on_each_member's_sign": {"agree": 2, "disagree": 0}, "on_each_pair's_order": {"agree": 0, "disagree": 0, "too_close_to_tell": 1}, "mean_difference": 0.03, "mean_absolute_difference_as_percent_of_the_mean_size": 1.4, "mean_absolute_difference_in_changes_between_members_as_percent_of_their_mean_size": 120.0}, "rev-vdW-DF2 against r²SCAN+rVV10": {"on_each_member's_sign": {"agree": 2, "disagree": 0}, "on_each_pair's_order": {"agree": 0, "disagree": 0, "too_close_to_tell": 1}, "mean_difference": -0.085, "mean_absolute_difference_as_percent_of_the_mean_size": 3.8, "mean_absolute_difference_in_changes_between_members_as_percent_of_their_mean_size": 60.0}, "CCSD(T) on a cluster against r²SCAN+rVV10": {"on_each_member's_sign": {"agree": 2, "disagree": 0}, "on_each_pair's_order": {"agree": 0, "disagree": 0, "too_close_to_tell": 1}, "mean_difference": 0.41, "mean_absolute_difference_as_percent_of_the_mean_size": 18.5, "mean_absolute_difference_in_changes_between_members_as_percent_of_their_mean_size": 160.0}, "RPBE against r²SCAN+rVV10": {"on_each_member's_sign": {"agree": 2, "disagree": 0}, "on_each_pair's_order": {"agree": 1, "disagree": 0}, "mean_difference": -0.055, "mean_absolute_difference_as_percent_of_the_mean_size": 6.1, "mean_absolute_difference_in_changes_between_members_as_percent_of_their_mean_size": 540.0}, "ωB97M-V on a cluster against r²SCAN+rVV10": {"on_each_member's_sign": {"agree": 2, "disagree": 0}, "on_each_pair's_order": {"agree": 0, "disagree": 1}, "mean_difference": 0.36, "mean_absolute_difference_as_percent_of_the_mean_size": 16.3, "mean_absolute_difference_in_changes_between_members_as_percent_of_their_mean_size": 200.0}}}, {"quantity": "the largest rise on the whole way from the reactants to the products, any desorption included, in eV", "methods_and_checks": ["Plane-wave PAW DFT on slabs in VASP 6.6.1, with no zero-point terms. A learned potential proposed the structures, r²SCAN+rVV10 converged them, and any other method is a single point on those. This sort of step hasn't been checked against measurements. Where 17 of our saddles' energies from the gas were set against experiments, mostly for small molecules on silicon and metals, r²SCAN+rVV10 was off by 0.38 eV on average (70% of their mean size), and too low in 16. On the same structures the error was 0.30 eV (55%) in rev-vdW-DF2, 0.28 eV (51%) in RPBE. These checks, and any counts of repeated searches, are from calculations in our DFT code, another code. On our DFT code's structures for 81 cases, VASP's barriers and energies differed from that code's by a mean 0.016 eV in r²SCAN+rVV10 (1.4% of their mean size), by 0.009 eV or less in HSE06-D3(BJ) and RPBE (under 1%), and by 0.031 eV in rev-vdW-DF2 (3%). In the 38 quickest of 64 cases that were repeated whole, r²SCAN+rVV10's values differed by a median 0.013 eV (1%). But three of those searches ended with another path or site, and had values up to fourfold, or 1.5 eV, apart. RPBE has no dispersion term, so can put a state that dispersion binds, as it does a large adsorbed molecule, far too high. The methods' agreement is therefore also counted without it. A value “on a cluster” is a hybrid's on the slab, corrected to the named method on a cluster that is cut from it, and so isn't independent of that hybrid's."], "members": [{"member": "Si₂H₆", "r²SCAN+rVV10": 2.19, "CCSD(T) on a cluster": 2.64, "HSE06-D3(BJ)": 2.25, "rev-vdW-DF2": 2.12, "RPBE": 2.39, "ωB97M-V on a cluster": 2.6}, {"member": "Si₃H₈", "r²SCAN+rVV10": 2.24, "CCSD(T) on a cluster": 2.61, "HSE06-D3(BJ)": 2.24, "rev-vdW-DF2": 2.14, "RPBE": 2.75, "ωB97M-V on a cluster": 2.55}], "agreement": {"margin": 0.03, "all methods but CCSD(T) on a cluster and RPBE and ωB97M-V on a cluster": {"on_each_member's_sign": {"agree": 2, "disagree": 0}, "on_each_pair's_order": {"agree": 0, "disagree": 0, "too_close_to_tell": 1}}, "all methods": {"on_each_member's_sign": {"agree": 2, "disagree": 0}, "on_each_pair's_order": {"agree": 0, "disagree": 1}}, "HSE06-D3(BJ) against r²SCAN+rVV10": {"on_each_member's_sign": {"agree": 2, "disagree": 0}, "on_each_pair's_order": {"agree": 0, "disagree": 0, "too_close_to_tell": 1}, "mean_difference": 0.03, "mean_absolute_difference_as_percent_of_the_mean_size": 1.4, "mean_absolute_difference_in_changes_between_members_as_percent_of_their_mean_size": 120.0}, "rev-vdW-DF2 against r²SCAN+rVV10": {"on_each_member's_sign": {"agree": 2, "disagree": 0}, "on_each_pair's_order": {"agree": 0, "disagree": 0, "too_close_to_tell": 1}, "mean_difference": -0.085, "mean_absolute_difference_as_percent_of_the_mean_size": 3.8, "mean_absolute_difference_in_changes_between_members_as_percent_of_their_mean_size": 60.0}, "CCSD(T) on a cluster against r²SCAN+rVV10": {"on_each_member's_sign": {"agree": 2, "disagree": 0}, "on_each_pair's_order": {"agree": 0, "disagree": 0, "too_close_to_tell": 1}, "mean_difference": 0.41, "mean_absolute_difference_as_percent_of_the_mean_size": 18.5, "mean_absolute_difference_in_changes_between_members_as_percent_of_their_mean_size": 160.0}, "RPBE against r²SCAN+rVV10": {"on_each_member's_sign": {"agree": 2, "disagree": 0}, "on_each_pair's_order": {"agree": 1, "disagree": 0}, "mean_difference": 0.355, "mean_absolute_difference_as_percent_of_the_mean_size": 16.0, "mean_absolute_difference_in_changes_between_members_as_percent_of_their_mean_size": 620.0}, "ωB97M-V on a cluster against r²SCAN+rVV10": {"on_each_member's_sign": {"agree": 2, "disagree": 0}, "on_each_pair's_order": {"agree": 0, "disagree": 1}, "mean_difference": 0.36, "mean_absolute_difference_as_percent_of_the_mean_size": 16.3, "mean_absolute_difference_in_changes_between_members_as_percent_of_their_mean_size": 200.0}}}, {"quantity": "the saddle's energy from the gas, in eV", "methods_and_checks": ["Plane-wave PAW DFT on slabs in VASP 6.6.1, with no zero-point terms. A learned potential proposed the structures, r²SCAN+rVV10 converged them, and any other method is a single point on those. This sort of step hasn't been checked against measurements. Where 17 of our saddles' energies from the gas were set against experiments, mostly for small molecules on silicon and metals, r²SCAN+rVV10 was off by 0.38 eV on average (70% of their mean size), and too low in 16. On the same structures the error was 0.30 eV (55%) in rev-vdW-DF2, 0.28 eV (51%) in RPBE. These checks, and any counts of repeated searches, are from calculations in our DFT code, another code. On our DFT code's structures for 81 cases, VASP's barriers and energies differed from that code's by a mean 0.016 eV in r²SCAN+rVV10 (1.4% of their mean size), by 0.009 eV or less in HSE06-D3(BJ) and RPBE (under 1%), and by 0.031 eV in rev-vdW-DF2 (3%). In the 38 quickest of 64 cases that were repeated whole, r²SCAN+rVV10's values differed by a median 0.013 eV (1%). But three of those searches ended with another path or site, and had values up to fourfold, or 1.5 eV, apart. RPBE has no dispersion term, so can put a state that dispersion binds, as it does a large adsorbed molecule, far too high. The methods' agreement is therefore also counted without it. A value “on a cluster” is a hybrid's on the slab, corrected to the named method on a cluster that is cut from it, and so isn't independent of that hybrid's."], "members": [{"member": "Si₂H₆", "r²SCAN+rVV10": 1.84, "CCSD(T) on a cluster": 2.15, "HSE06-D3(BJ)": 1.71, "rev-vdW-DF2": 1.72, "RPBE": 2.39, "ωB97M-V on a cluster": 2.09}, {"member": "Si₃H₈", "r²SCAN+rVV10": 1.79, "CCSD(T) on a cluster": 2.0, "HSE06-D3(BJ)": 1.57, "rev-vdW-DF2": 1.63, "RPBE": 2.75, "ωB97M-V on a cluster": 1.92}], "agreement": {"margin": 0.03, "all methods but CCSD(T) on a cluster and RPBE and ωB97M-V on a cluster": {"on_each_member's_sign": {"agree": 2, "disagree": 0}, "on_each_pair's_order": {"agree": 1, "disagree": 0}}, "all methods": {"on_each_member's_sign": {"agree": 2, "disagree": 0}, "on_each_pair's_order": {"agree": 0, "disagree": 1}}, "HSE06-D3(BJ) against r²SCAN+rVV10": {"on_each_member's_sign": {"agree": 2, "disagree": 0}, "on_each_pair's_order": {"agree": 1, "disagree": 0}, "mean_difference": -0.175, "mean_absolute_difference_as_percent_of_the_mean_size": 9.6, "mean_absolute_difference_in_changes_between_members_as_percent_of_their_mean_size": 180.0}, "rev-vdW-DF2 against r²SCAN+rVV10": {"on_each_member's_sign": {"agree": 2, "disagree": 0}, "on_each_pair's_order": {"agree": 1, "disagree": 0}, "mean_difference": -0.14, "mean_absolute_difference_as_percent_of_the_mean_size": 7.7, "mean_absolute_difference_in_changes_between_members_as_percent_of_their_mean_size": 80.0}, "CCSD(T) on a cluster against r²SCAN+rVV10": {"on_each_member's_sign": {"agree": 2, "disagree": 0}, "on_each_pair's_order": {"agree": 1, "disagree": 0}, "mean_difference": 0.26, "mean_absolute_difference_as_percent_of_the_mean_size": 14.3, "mean_absolute_difference_in_changes_between_members_as_percent_of_their_mean_size": 200.0}, "RPBE against r²SCAN+rVV10": {"on_each_member's_sign": {"agree": 2, "disagree": 0}, "on_each_pair's_order": {"agree": 0, "disagree": 1}, "mean_difference": 0.755, "mean_absolute_difference_as_percent_of_the_mean_size": 41.6, "mean_absolute_difference_in_changes_between_members_as_percent_of_their_mean_size": 820.0}, "ωB97M-V on a cluster against r²SCAN+rVV10": {"on_each_member's_sign": {"agree": 2, "disagree": 0}, "on_each_pair's_order": {"agree": 1, "disagree": 0}, "mean_difference": 0.19, "mean_absolute_difference_as_percent_of_the_mean_size": 10.5, "mean_absolute_difference_in_changes_between_members_as_percent_of_their_mean_size": 240.0}}}, {"quantity": "the adsorption energy, in eV", "methods_and_checks": ["Plane-wave PAW DFT on slabs in VASP 6.6.1, with no zero-point terms. A learned potential proposed the structures, r²SCAN+rVV10 converged them, and any other method is a single point on those. This sort of step hasn't been checked against measurements. Where 17 of our saddles' energies from the gas were set against experiments, mostly for small molecules on silicon and metals, r²SCAN+rVV10 was off by 0.38 eV on average (70% of their mean size), and too low in 16. On the same structures the error was 0.30 eV (55%) in rev-vdW-DF2, 0.28 eV (51%) in RPBE. These checks, and any counts of repeated searches, are from calculations in our DFT code, another code. On our DFT code's structures for 81 cases, VASP's barriers and energies differed from that code's by a mean 0.016 eV in r²SCAN+rVV10 (1.4% of their mean size), by 0.009 eV or less in HSE06-D3(BJ) and RPBE (under 1%), and by 0.031 eV in rev-vdW-DF2 (3%). In the 38 quickest of 64 cases that were repeated whole, r²SCAN+rVV10's values differed by a median 0.013 eV (1%). But three of those searches ended with another path or site, and had values up to fourfold, or 1.5 eV, apart. RPBE has no dispersion term, so can put a state that dispersion binds, as it does a large adsorbed molecule, far too high. The methods' agreement is therefore also counted without it. A value “on a cluster” is a hybrid's on the slab, corrected to the named method on a cluster that is cut from it, and so isn't independent of that hybrid's."], "members": [{"member": "Si₂H₆", "r²SCAN+rVV10": -0.36, "CCSD(T) on a cluster": -0.49, "HSE06-D3(BJ)": -0.54, "rev-vdW-DF2": -0.4, "RPBE": 0.4, "ωB97M-V on a cluster": -0.51}, {"member": "Si₃H₈", "r²SCAN+rVV10": -0.45, "CCSD(T) on a cluster": -0.61, "HSE06-D3(BJ)": -0.67, "rev-vdW-DF2": -0.51, "RPBE": 0.43, "ωB97M-V on a cluster": -0.63}], "agreement": {"margin": 0.03, "all methods but CCSD(T) on a cluster and RPBE and ωB97M-V on a cluster": {"on_each_member's_sign": {"agree": 2, "disagree": 0}, "on_each_pair's_order": {"agree": 1, "disagree": 0}}, "all methods": {"on_each_member's_sign": {"agree": 0, "disagree": 2}, "on_each_pair's_order": {"agree": 0, "disagree": 0, "too_close_to_tell": 1}}, "HSE06-D3(BJ) against r²SCAN+rVV10": {"on_each_member's_sign": {"agree": 2, "disagree": 0}, "on_each_pair's_order": {"agree": 1, "disagree": 0}, "mean_difference": -0.2, "mean_absolute_difference_as_percent_of_the_mean_size": 49.4, "mean_absolute_difference_in_changes_between_members_as_percent_of_their_mean_size": 44.4}, "rev-vdW-DF2 against r²SCAN+rVV10": {"on_each_member's_sign": {"agree": 2, "disagree": 0}, "on_each_pair's_order": {"agree": 1, "disagree": 0}, "mean_difference": -0.05, "mean_absolute_difference_as_percent_of_the_mean_size": 12.3, "mean_absolute_difference_in_changes_between_members_as_percent_of_their_mean_size": 22.2}, "CCSD(T) on a cluster against r²SCAN+rVV10": {"on_each_member's_sign": {"agree": 2, "disagree": 0}, "on_each_pair's_order": {"agree": 1, "disagree": 0}, "mean_difference": -0.145, "mean_absolute_difference_as_percent_of_the_mean_size": 35.8, "mean_absolute_difference_in_changes_between_members_as_percent_of_their_mean_size": 33.3}, "RPBE against r²SCAN+rVV10": {"on_each_member's_sign": {"agree": 0, "disagree": 2}, "on_each_pair's_order": {"agree": 0, "disagree": 0, "too_close_to_tell": 1}, "mean_difference": 0.82, "mean_absolute_difference_as_percent_of_the_mean_size": 202.5, "mean_absolute_difference_in_changes_between_members_as_percent_of_their_mean_size": 133.3}, "ωB97M-V on a cluster against r²SCAN+rVV10": {"on_each_member's_sign": {"agree": 2, "disagree": 0}, "on_each_pair's_order": {"agree": 1, "disagree": 0}, "mean_difference": -0.165, "mean_absolute_difference_as_percent_of_the_mean_size": 40.7, "mean_absolute_difference_in_changes_between_members_as_percent_of_their_mean_size": 33.3}}}, {"quantity": "the reaction energy, in eV", "methods_and_checks": ["Plane-wave PAW DFT on slabs in VASP 6.6.1, with no zero-point terms. A learned potential proposed the structures, r²SCAN+rVV10 converged them, and any other method is a single point on those. This sort of step hasn't been checked against measurements. Where 17 of our saddles' energies from the gas were set against experiments, mostly for small molecules on silicon and metals, r²SCAN+rVV10 was off by 0.38 eV on average (70% of their mean size), and too low in 16. On the same structures the error was 0.30 eV (55%) in rev-vdW-DF2, 0.28 eV (51%) in RPBE. These checks, and any counts of repeated searches, are from calculations in our DFT code, another code. On our DFT code's structures for 81 cases, VASP's barriers and energies differed from that code's by a mean 0.016 eV in r²SCAN+rVV10 (1.4% of their mean size), by 0.009 eV or less in HSE06-D3(BJ) and RPBE (under 1%), and by 0.031 eV in rev-vdW-DF2 (3%). In the 38 quickest of 64 cases that were repeated whole, r²SCAN+rVV10's values differed by a median 0.013 eV (1%). But three of those searches ended with another path or site, and had values up to fourfold, or 1.5 eV, apart. RPBE has no dispersion term, so can put a state that dispersion binds, as it does a large adsorbed molecule, far too high. The methods' agreement is therefore also counted without it. A value “on a cluster” is a hybrid's on the slab, corrected to the named method on a cluster that is cut from it, and so isn't independent of that hybrid's."], "members": [{"member": "Si₂H₆", "r²SCAN+rVV10": -0.3, "CCSD(T) on a cluster": -0.4, "HSE06-D3(BJ)": -0.39, "rev-vdW-DF2": -0.34, "RPBE": -0.11, "ωB97M-V on a cluster": -0.38}, {"member": "Si₃H₈", "r²SCAN+rVV10": -0.38, "CCSD(T) on a cluster": -0.55, "HSE06-D3(BJ)": -0.54, "rev-vdW-DF2": -0.44, "RPBE": 0.09, "ωB97M-V on a cluster": -0.52}], "agreement": {"margin": 0.03, "all methods but CCSD(T) on a cluster and RPBE and ωB97M-V on a cluster": {"on_each_member's_sign": {"agree": 2, "disagree": 0}, "on_each_pair's_order": {"agree": 1, "disagree": 0}}, "all methods": {"on_each_member's_sign": {"agree": 1, "disagree": 1}, "on_each_pair's_order": {"agree": 0, "disagree": 1}}, "HSE06-D3(BJ) against r²SCAN+rVV10": {"on_each_member's_sign": {"agree": 2, "disagree": 0}, "on_each_pair's_order": {"agree": 1, "disagree": 0}, "mean_difference": -0.125, "mean_absolute_difference_as_percent_of_the_mean_size": 36.8, "mean_absolute_difference_in_changes_between_members_as_percent_of_their_mean_size": 87.5}, "rev-vdW-DF2 against r²SCAN+rVV10": {"on_each_member's_sign": {"agree": 2, "disagree": 0}, "on_each_pair's_order": {"agree": 1, "disagree": 0}, "mean_difference": -0.05, "mean_absolute_difference_as_percent_of_the_mean_size": 14.7, "mean_absolute_difference_in_changes_between_members_as_percent_of_their_mean_size": 25.0}, "CCSD(T) on a cluster against r²SCAN+rVV10": {"on_each_member's_sign": {"agree": 2, "disagree": 0}, "on_each_pair's_order": {"agree": 1, "disagree": 0}, "mean_difference": -0.135, "mean_absolute_difference_as_percent_of_the_mean_size": 39.7, "mean_absolute_difference_in_changes_between_members_as_percent_of_their_mean_size": 87.5}, "RPBE against r²SCAN+rVV10": {"on_each_member's_sign": {"agree": 1, "disagree": 1}, "on_each_pair's_order": {"agree": 0, "disagree": 1}, "mean_difference": 0.33, "mean_absolute_difference_as_percent_of_the_mean_size": 97.1, "mean_absolute_difference_in_changes_between_members_as_percent_of_their_mean_size": 350.0}, "ωB97M-V on a cluster against r²SCAN+rVV10": {"on_each_member's_sign": {"agree": 2, "disagree": 0}, "on_each_pair's_order": {"agree": 1, "disagree": 0}, "mean_difference": -0.11, "mean_absolute_difference_as_percent_of_the_mean_size": 32.4, "mean_absolute_difference_in_changes_between_members_as_percent_of_their_mean_size": 75.0}}}]}